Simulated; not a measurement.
{"material": "amorphous SiO₂/largely crystalline HfO₂ with an oxide layer of 75% Sr and 25% Eu", "family": "dipole layers between amorphous silica and largely crystalline hafnia", "design": {"dopant": "Eu", "codopant": "Sr", "share": 75}, "added_cations_1e14_per_cm2": {"Eu": 1.81, "Sr": 5.44}, "method": "Learned potentials made this structure. NEP89 quenched the two films, and PET-MAD relaxed them, and then, with every mass set to 25 u, melted the middle of the stack at 5000 K, held it at 3200 K for 4.5 ps, cooled it to 1400 K in 9 ps and then to 100 K, and relaxed it. r²SCAN in VASP at 420 eV (PAW, Γ point, dipole correction) then relaxed it for up to 12 steps, towards 0.12 eV/Å. Atoms tagged 0 stayed where the potentials put them, and those tagged 2 moved as one body. A threshold shift is the vacuum step of a blank, which is the same stack with a layer of HfO₂, less this stack's. The learned potential is poor for open 4f shells, so it melted Y in place of Eu, and only the DFT relaxation tells the two apart. There Eu is trivalent, with its 4f electrons held in the core, so their levels are left out of the gap. Our DFT code has no PAW file of Eu, Gd or Yb with 4f in the core, so VASP calculated these cells. The undoped ones are our DFT code's.", "check_against_measurements": "This method missed its check: for six elements, differences between mean shifts were 0.32 V off, where 0.25 was allowed and predicting no change gives 0.44. That supports a large change's direction, and not its size. The other quantities are unchecked. No measured shift was compared for Eu. Measured with Sr alone, in other stacks: the most negative of five caps of unknown dose (Kirsch et al., Applied Physics Letters, 2008), whose shifts were 0.25 to 0.6 V in size (Sivasubramani et al., VLSI Symposium 2007).", "limits": "There is no silicon channel, gate metal or fixed charge, and the layer was put at the interface by hand. The potentials have no explicit long-range electrostatics. PET-MAD's energies favour large dipoles more than r²SCAN's do, so it probably exaggerates differences between layers. The slab's free faces can set its gap. The melt's height is fixed by an assumed volume for each oxide, which the added thickness mostly repeats.", "note": "This is one small glass. Its step scatters from glass to glass by 0.6 to 1.2 V, depending on the layer, so only the mean of many is a prediction. A state's shares are of its weight inside VASP's PAW spheres, and another division would give other shares.", "zero_of_the_shifts": "The blank only adds HfO₂ to HfO₂, which should shift nothing, yet its vacuum step lies 0.26 ± 0.05 V from that of the stack with no layer, for an unknown cause. So the zero of these shifts is unsure by about that much, and those from the blank were mostly more negative than the measured ones.", "threshold_shift_of_all_cells_V": {"mean": -1.008, "standard_error": 0.083, "cells": 128, "mean_from_the_stack_with_no_layer": -0.743}, "r2SCAN": {"vacuum_step_hafnia_less_silica_eV": -0.771, "slab_gap_eV": 4.099, "highest_filled_state_shares": {"O": 0.94, "Si": 0.0, "Hf": 0.06, "Sr": 0.0, "Eu": 0.0}, "lowest_empty_state_shares": {"O": 0.63, "Si": 0.35, "Hf": 0.0, "Sr": 0.01, "Eu": 0.01}, "threshold_shift_V": 0.004, "largest_force_left_eV_per_angstrom": 0.11, "dopants": {"Eu": {"effective_coordination_number": 6.09, "oxygen_bond_angstrom": 2.345, "share_of_its_oxygens_on_Si": 0.91, "share_of_its_oxygens_on_Hf": 0.09}, "Sr": {"effective_coordination_number": 6.03, "oxygen_bond_angstrom": 2.596, "share_of_its_oxygens_on_Si": 0.59, "share_of_its_oxygens_on_Hf": 0.56}}, "Si_O_Si_bridges": 38, "oxygens_on_one_Si": 20, "O_O_bonds": 0}, "structure_from_the_learned_potentials": {"cell_angstrom": [10.5, 10.5, 29.0], "elements": "O Si Si O O Si Si O O Si O O O O O O Si Si O O O O O Si O O O O O Si O O Si Si Si O O O O O Si O Si O O Si O Si O O O O O O Si Si Si O Si O Si O O O O O Si Si Si O O O O O Hf O O O O O Hf O Hf O Hf O O O O Hf O O O O O Hf O Hf Hf O Hf O O Hf Hf O O O O Hf O O Hf O O Hf Hf O Hf Hf O Hf Hf O O O Hf O O O O Hf O Hf O O Hf Hf O O O O O O O Sr O O O O Sr Sr O O Sr O Sr O Sr Eu Eu", "tags": "10001001011011011111001100001111101001110010110010011001110010110010011122221221212122121122222112222121121211221221121211111121211221122211111111111111111111111", "positions_angstrom": [[10.494, 2.344, 9.897], [0.858, 0.258, 6.52], [0.683, 7.931, 6.172], [0.767, 7.976, 7.802], [8.281, 2.737, 11.079], [5.648, 7.048, 6.427], [1.409, 3.101, 6.585], [0.171, 0.061, 15.567], [6.904, 7.275, 5.374], [4.446, 1.398, 11.769], [1.581, 8.815, 11.992], [8.52, 2.298, 8.048], [5.06, 2.117, 10.382], [6.947, 8.938, 11.957], [2.857, 6.079, 7.892], [4.314, 8.503, 11.326], [10.278, 9.252, 16.428], [5.433, 3.595, 9.846], [9.761, 7.273, 11.297], [2.342, 8.831, 9.609], [10.346, 3.455, 6.327], [1.143, 9.414, 5.638], [5.706, 0.829, 12.571], [10.468, 8.753, 11.526], [4.306, 6.373, 5.771], [8.108, 4.556, 6.826], [7.948, 8.412, 7.459], [8.141, 2.042, 5.574], [9.652, 9.572, 12.608], [8.857, 2.018, 9.683], [1.521, 5.132, 16.047], [4.23, 3.989, 8.804], [6.261, 5.762, 11.794], [8.178, 8.204, 5.838], [5.896, 8.48, 10.849], [1.36, 10.481, 8.043], [1.685, 6.778, 5.644], [3.606, 2.318, 12.778], [6.188, 9.278, 9.452], [9.259, 8.192, 15.736], [8.206, 0.493, 6.128], [6.148, 6.028, 7.575], [8.291, 2.035, 14.986], [6.993, 0.261, 7.223], [0.812, 3.331, 12.253], [2.914, 9.238, 11.044], [1.627, 2.932, 8.172], [8.802, 3.104, 6.651], [10.325, 9.354, 10.03], [5.395, 8.51, 7.156], [6.852, 3.969, 9.077], [10.095, 4.842, 10.6], [6.08, 6.871, 10.629], [9.749, 0.4, 6.642], [2.838, 5.842, 6.298], [0.638, 3.596, 10.68], [9.027, 6.017, 10.558], [7.924, 5.527, 11.706], [6.639, 9.308, 7.891], [1.596, 1.596, 5.952], [2.47, 3.826, 15.895], [2.412, 4.269, 6.012], [5.972, 6.051, 13.321], [8.395, 0.52, 9.937], [9.667, 7.594, 5.649], [8.064, 9.692, 5.133], [2.674, 4.378, 8.672], [0.899, 9.18, 8.893], [7.376, 5.182, 8.143], [8.388, 6.086, 9.086], [9.813, 5.754, 14.151], [2.041, 4.372, 10.185], [4.453, 6.519, 22.055], [4.123, 8.268, 23.866], [2.975, 10.019, 23.44], [6.932, 4.769, 23.82], [2.631, 8.336, 19.107], [9.376, 8.272, 23.864], [6.975, 10.022, 21.861], [2.786, 2.819, 17.143], [0.311, 1.269, 22.334], [0.499, 4.767, 20.272], [5.568, 4.768, 22.342], [0.31, 1.131, 20.238], [2.978, 3.018, 23.438], [1.68, 4.774, 23.816], [1.74, 0.128, 17.716], [6.981, 6.513, 21.859], [6.269, 6.065, 18.108], [0.885, 1.68, 16.723], [4.451, 3.019, 22.047], [4.449, 10.022, 22.056], [9.702, 6.522, 22.051], [1.678, 1.269, 23.806], [9.376, 4.774, 23.867], [1.7, 10.092, 19.68], [6.386, 2.592, 17.742], [8.231, 6.519, 23.444], [5.566, 1.271, 22.345], [9.374, 1.265, 23.862], [8.229, 3.02, 23.449], [8.507, 5.684, 16.614], [1.725, 3.023, 21.854], [9.959, 3.031, 19.75], [4.546, 6.87, 18.79], [6.981, 3.019, 21.862], [3.075, 10.176, 15.06], [9.701, 3.023, 22.058], [3.296, 0.659, 19.889], [10.345, 6.297, 16.026], [9.695, 10.019, 22.045], [6.934, 8.269, 23.812], [8.238, 6.118, 18.541], [1.725, 10.016, 21.853], [1.73, 6.518, 21.854], [6.666, 3.155, 19.686], [8.788, 9.587, 19.742], [4.12, 1.273, 23.866], [3.027, 9.191, 16.72], [2.978, 6.518, 23.442], [4.16, 7.522, 16.981], [5.038, 10.222, 19.392], [1.277, 6.631, 19.594], [7.166, 0.935, 15.478], [0.255, 8.521, 20.205], [1.5, 2.688, 15.064], [0.316, 4.773, 22.339], [5.361, 4.504, 11.23], [1.682, 8.271, 23.811], [10.353, 6.429, 18.22], [2.95, 5.686, 19.097], [8.229, 10.018, 23.442], [6.932, 1.273, 23.821], [7.653, 1.106, 17.512], [5.233, 8.317, 20.073], [4.122, 4.765, 23.861], [0.315, 8.272, 22.336], [5.564, 8.27, 22.342], [4.571, 10.299, 17.498], [8.41, 1.75, 19.328], [5.367, 4.524, 20.182], [8.351, 4.363, 19.519], [5.712, 1.449, 20.247], [1.077, 8.224, 16.531], [3.852, 4.138, 15.108], [1.29, 0.803, 13.415], [9.193, 2.07, 16.387], [7.065, 10.107, 18.712], [3.232, 0.315, 11.305], [8.226, 7.817, 19.592], [4.686, 1.438, 15.11], [8.232, 7.662, 13.624], [9.127, 1.687, 13.637], [9.575, 9.872, 17.85], [3.114, 4.549, 12.82], [7.639, 3.471, 14.602], [3.09, 3.227, 19.638], [0.437, 2.96, 18.149], [6.141, 5.109, 15.758], [9.186, 3.926, 12.974], [7.835, 0.535, 11.989]]}, "structure_after_r2SCAN": {"cell_angstrom": [10.5, 10.5, 29.0], "elements": "O Si Si O O Si Si O O Si O O O O O O Si Si O O O O O Si O O O O O Si O O Si Si Si O O O O O Si O Si O O Si O Si O O O O O O Si Si Si O Si O Si O O O O O Si Si Si O O O O O Hf O O O O O Hf O Hf O Hf O O O O Hf O O O O O Hf O Hf Hf O Hf O O Hf Hf O O O O Hf O O Hf O O Hf Hf O Hf Hf O Hf Hf O O O Hf O O O O Hf O Hf O O Hf Hf O O O O O O O Sr O O O O Sr Sr O O Sr O Sr O Sr Eu Eu", "tags": "10001001011011011111001100001111101001110010110010011001110010110010011122221221212122121122222112222121121211221221121211111121211221122211111111111111111111111", "positions_angstrom": [[10.464, 2.353, 9.862], [0.858, 0.258, 6.52], [0.683, 7.931, 6.172], [0.767, 7.976, 7.802], [8.23, 2.719, 11.035], [5.648, 7.048, 6.427], [1.409, 3.101, 6.585], [-0.13, 0.066, 15.471], [6.904, 7.275, 5.374], [4.371, 1.383, 11.725], [1.527, 8.83, 11.984], [8.52, 2.298, 8.048], [5.05, 2.076, 10.347], [6.903, 8.84, 11.893], [2.857, 6.079, 7.892], [4.263, 8.548, 11.347], [9.973, 9.277, 16.358], [5.422, 3.558, 9.814], [9.736, 7.263, 11.273], [2.327, 8.801, 9.608], [10.346, 3.455, 6.327], [1.143, 9.414, 5.638], [5.579, 0.711, 12.519], [10.416, 8.742, 11.517], [4.306, 6.373, 5.771], [8.108, 4.556, 6.826], [7.948, 8.412, 7.459], [8.141, 2.042, 5.574], [9.587, 9.552, 12.594], [8.834, 1.996, 9.666], [1.248, 5.136, 16.059], [4.207, 3.962, 8.787], [6.16, 5.759, 11.729], [8.178, 8.204, 5.838], [5.813, 8.448, 10.804], [1.36, 10.481, 8.043], [1.685, 6.778, 5.644], [3.574, 2.338, 12.732], [6.14, 9.283, 9.437], [8.951, 8.204, 15.712], [8.206, 0.493, 6.128], [6.148, 6.028, 7.575], [8.064, 2.019, 14.908], [6.993, 0.261, 7.223], [0.804, 3.288, 12.217], [2.858, 9.257, 11.045], [1.627, 2.932, 8.172], [8.802, 3.104, 6.651], [10.316, 9.353, 10.021], [5.395, 8.51, 7.156], [6.852, 3.969, 9.077], [10.026, 4.821, 10.663], [5.911, 6.836, 10.54], [9.749, 0.4, 6.642], [2.838, 5.842, 6.298], [0.604, 3.594, 10.66], [8.986, 6.02, 10.559], [7.826, 5.579, 11.663], [6.639, 9.308, 7.891], [1.596, 1.596, 5.952], [2.169, 3.826, 15.805], [2.412, 4.269, 6.012], [5.809, 6.052, 13.244], [8.379, 0.49, 9.883], [9.667, 7.594, 5.649], [8.064, 9.692, 5.133], [2.66, 4.386, 8.661], [0.899, 9.18, 8.893], [7.376, 5.182, 8.143], [8.392, 6.085, 9.069], [9.682, 5.806, 14.107], [1.977, 4.42, 10.151], [4.077, 6.504, 21.876], [3.747, 8.253, 23.687], [2.598, 10.004, 23.261], [6.556, 4.754, 23.641], [2.27, 8.311, 18.976], [9.0, 8.257, 23.684], [6.598, 10.007, 21.682], [2.502, 2.75, 16.998], [-0.065, 1.254, 22.155], [0.133, 4.759, 20.117], [5.191, 4.753, 22.163], [-0.06, 1.099, 20.08], [2.601, 3.004, 23.259], [1.304, 4.759, 23.637], [1.422, 0.106, 17.583], [6.604, 6.498, 21.68], [5.949, 6.055, 17.964], [0.59, 1.676, 16.615], [4.074, 3.004, 21.868], [4.073, 10.007, 21.877], [9.326, 6.508, 21.872], [1.302, 1.254, 23.627], [8.999, 4.759, 23.688], [1.348, 10.062, 19.534], [6.076, 2.561, 17.575], [7.854, 6.504, 23.264], [5.19, 1.256, 22.166], [8.997, 1.25, 23.683], [7.853, 3.005, 23.27], [8.226, 5.706, 16.483], [1.349, 3.008, 21.675], [9.616, 3.028, 19.603], [4.22, 6.836, 18.654], [6.605, 3.005, 21.683], [2.774, 10.18, 14.954], [9.325, 3.008, 21.879], [2.951, 0.608, 19.734], [10.104, 6.331, 16.006], [9.319, 10.004, 21.866], [6.558, 8.254, 23.633], [7.908, 6.118, 18.401], [1.349, 10.001, 21.674], [1.354, 6.504, 21.675], [6.323, 3.145, 19.521], [8.442, 9.589, 19.637], [3.744, 1.259, 23.687], [2.72, 9.186, 16.606], [2.601, 6.503, 23.262], [3.823, 7.514, 16.869], [4.71, 10.215, 19.254], [0.969, 6.615, 19.479], [6.938, 0.909, 15.363], [-0.101, 8.504, 20.056], [1.152, 2.741, 14.968], [-0.06, 4.758, 22.16], [5.32, 4.458, 11.194], [1.306, 8.256, 23.632], [10.024, 6.431, 18.13], [2.618, 5.668, 18.961], [7.853, 10.003, 23.263], [6.555, 1.258, 23.642], [7.367, 1.076, 17.404], [4.875, 8.304, 19.916], [3.746, 4.75, 23.682], [-0.061, 8.258, 22.156], [5.187, 8.255, 22.163], [4.244, 10.301, 17.366], [8.061, 1.762, 19.2], [5.022, 4.513, 20.01], [8.009, 4.349, 19.347], [5.346, 1.456, 20.079], [0.773, 8.234, 16.44], [3.565, 4.146, 15.046], [1.102, 0.783, 13.353], [8.918, 2.075, 16.332], [6.732, 10.115, 18.602], [3.133, 0.346, 11.235], [7.893, 7.831, 19.414], [4.439, 1.422, 15.106], [8.046, 7.615, 13.613], [8.986, 1.669, 13.616], [9.254, 9.924, 17.757], [3.059, 4.567, 12.738], [7.424, 3.448, 14.489], [2.745, 3.187, 19.482], [0.178, 2.926, 18.061], [5.896, 5.055, 15.656], [9.143, 3.926, 12.971], [7.746, 0.493, 11.965]]}, "run_times": ["melt and quench of 2 cells with the learned potential PET-MAD, 64 runs (161 atoms): 1,931 to 5,747 s each on 4 vCPUs (AMD EPYC, Intel Xeon).", "r²SCAN relaxation in VASP, 128 runs (161 atoms): 1,063 to 5,224 s each on 16 vCPUs (AMD EPYC, Intel Xeon).", "HSE06 single point in VASP, 4 runs (161 atoms): 1,303 to 2,457 s each on 16 vCPUs (AMD EPYC, Intel Xeon)."]}